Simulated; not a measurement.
{"formula": "CsPuO4", "space_group": "P2_1/c", "property": "magnetic ground state among collinear orders", "method": {"name": "r²SCAN+U (U = 1 eV on Pu)", "program": "dft", "known_error": "Our tests don't give its error for the magnetic order of a compound of Np or Pu, and it can choose the wrong order, or give one to a crystal that really has none."}, "notes": ["The moments are spins alone, and a site's is that within a sphere whose radius is about 0.4 of its atom's shortest bond.", "A label such as Pu1 counts that element's sites, in the structure's order.", "The values with spin–orbit coupling rest on a further run, with no atom moved and the spins started along c. All the others leave it out. A small change in an actinide's spin doesn't show that the coupling matters little.", "The moments on plutonium are the spins alone, without the orbital moment, which opposes the spin and is usually as large or larger. The real moments on plutonium, and their order, may be quite different, or they may vanish.", "With spin–orbit coupling a gap in r²SCAN+U is usually too narrow, so it needn't be nearer the real one than the gap without."], "caution": "Some of these results are doubtful; see the notes after them.", "values": {"magnetic_order": "ferrimagnetic", "kind_of_order_is_decided_in_this_method": true, "net_moment_μB_per_formula_unit": 0.0, "site_moments_μB": {"Pu1": 1.0, "Pu2": -1.0, "O1": 0.05, "O2": -0.06, "O3": -0.05, "O4": 0.05}, "with_spin_orbit": {"sizes_of_spin_moments_μB": {"Pu": 0.93}}, "without_it_on_the_same_k_points": {"sizes_of_spin_moments_μB": {"Pu": 1.0}}, "list_of_orders": [{"order": "spins opposed in all of the Pu1–Pu2 pairs at 4.13 Å, all at 4.17 Å and all of the Pu1–Pu1 pairs at 6.43 Å", "energy_meV_per_magnetic_atom": -9.6}, {"order": "the ground state's order (spins opposed in all of the Pu1–Pu2 pairs at 4.13 Å, all at 4.17 Å and none of the Pu1–Pu1 pairs at 6.43 Å)", "energy_meV_per_magnetic_atom": -9.6}, {"order": "spins opposed in half of the Pu1–Pu2 pairs at 4.13 Å, all at 4.17 Å and all of the Pu1–Pu1 pairs at 6.43 Å", "energy_meV_per_magnetic_atom": -7.4}, {"order": "parallel spins", "energy_meV_per_magnetic_atom": 0}]}, "structure": {"cell": {"a": 6.434, "b": 8.265, "c": 8.331, "beta": 91.29}, "sites": [["Cs", "4e", 0.4789, 0.2171, 0.2459], ["Pu", "2a", 0, 0, 0], ["Pu", "2c", 0, 0, 0.5], ["O", "4e", 0.0718, 0.5136, 0.2262], ["O", "4e", 0.0882, 0.2241, 0.0033], ["O", "4e", 0.2663, 0.5596, 0.5408], ["O", "4e", 0.2677, 0.5436, 0.9546]], "relaxed_in": "r²SCAN+U (U = 1 eV on Pu)", "starting_structure": "a guess, made by putting other elements into another crystal's structure, and relaxing or resizing it with learned potentials"}, "ground_state": {"method": "r²SCAN+U", "program": "dft", "energy_above_hull_meV_per_atom": 0}, "notes_on_the_results": {"notes": ["By their coarse meshes of k-points, the list's energies can be several meV off.", "Its opposed Pu moments are equal, as in an antiferromagnet, and it counts as ferrimagnetic only because no symmetry relates their sites. Spins are opposed in all of the Pu1–Pu2 pairs at 4.13 Å and in all at 4.17 Å. The pairs that O bridges at over 140° are Pu–O–Pu at 4.13 Å (149°) and 4.17 Å (154°), all opposed.", "This is the lowest state found from 21 collinear starts. The list's distances and energies, per Pu, are from rougher runs with fewer k-points, on the structure relaxed from parallel spins. With the full k-points, and relaxed only where that promised a gain, this state lies 9.6 meV per Pu below parallel spins. Relaxing this order promised next to no gain, so its structure is the one to which the parallel start relaxed. The list leaves out further states, from −7.4 up.", "The electrons with a U may settle in several states, and this is the lowest that a search found in this cell."]}}